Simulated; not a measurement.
{"material": "ReB₂ on F-terminated diamond(110)", "family": "contacts to diamond", "design": {"semiconductor": "diamond", "face": "(110)", "contact": "ReB2", "termination": "F"}, "name": "ReB₂ on F-terminated diamond(110)", "semiconductor": "diamond", "semiconductor_face": "(110)", "contact": "ReB2", "contact_structure": "relaxed from COD 2310090", "contact_space_group": "P6_3/mmc", "spin": "none, so any magnetic order is left out", "terminating_element": "F", "segregated_element": null, "method": "Periodic cells of alternating semiconductor and contact, each with two interfaces and its own orientation of the contact, which takes the strain. The learned potential PET-MAD chose each cell's endings and arrangement. Our DFT code then relaxed all but the semiconductor's middle in r²SCAN (PAW, 480 eV). A barrier joins r²SCAN's Fermi level to the bulk's HSE06 band edges through the electrostatic potential in that middle, with spin–orbit coupling in the valence edge. It and the interface energy are means of the cell's two interfaces. The interface energy is against the bulk semiconductor and the strained contact, whose strain energy is the learned potential's, at the chemical potentials given, which are in the middle of any range that is left free, and against the pure element for any added atoms. That with no reservoir has each cell at the potentials that favour it least, of those that the two crystals allow. A relaxation has settled once its forces are under 0.12 eV/Å and the next step promises under 0.03 eV, or once they are under 0.35 eV/Å and two steps have gained under 0.03 eV.", "check_against_measurements": {"summary": "This method failed its comparison with measurements on such contacts. Against published hole barriers of 38 contacts on bare or terminated diamond, it was 0.62 eV off (root mean square), and 0.31 eV too high on average. The difference between two contacts or terminations was 0.66 eV off, which ties with the 0.67 eV of predicting none. Compounds and interface energies are unchecked. That comparison came before terminated faces were made to keep their order, and a rerun of most of those cases was no better. The calculated gap is 5.30 eV, against a measured 5.47 (as quoted by Baumann and Nemanich, Journal of Applied Physics 83, 2072, 1998). So these values are this method's, and aren't known to be a real contact's.", "properties": {}}, "notes": ["with one cell, the barrier is that of the arrangement found, and another search could give a different one", "the interface energy includes the added atoms' binding, against their own gas or crystal, so it can be negative", "every interface is clean and at 0 K; the search lets the outer 3 to 4 Å of each crystal mix, which for a reactive metal can take up most or all of the contact, as that may be only 11 Å thick", "the search is short and can miss the lowest arrangement, and the barriers have no image lowering or band bending", "the k-mesh is shifted to leave out the zone's centre, so states at a band's very edge aren't sampled; a negative barrier means that the Fermi level lies in the band, and its size is rough", "VASP supplied the band edges' small steps from the k-mesh to the true extrema, and the spin–orbit shift", "each face has one terminating atom for each of its outer atoms, and the search favoured arrangements that keep that layer on it under the contact"], "caution": "Some of these results are doubtful; see the notes after them.", "electron_barrier_eV": 0.79, "hole_barrier_eV": 4.51, "hse06_band_gap_eV": 5.3, "interface_energy_J_per_m2": -0.6, "interface_energy_with_no_reservoir_J_per_m2": 0.17, "values_are": "means over the cells", "cells_without_a_result": 0, "barrier_standard_error_eV": 0.23, "barrier_standard_error_is": "from the 0.23 eV by which such a contact's cells usually scatter", "chemical_potentials_against_the_elements_eV": {"C": 0.0, "Re": -0.69, "B": -0.34}, "cells": [{"contact_face": "(0001)", "contact_strains_percent": [0.1, -1.9], "area_angstrom2": 35.9, "formula": "C112B30F16Re20", "electron_barrier_eV": 0.79, "hole_barrier_eV": 4.51, "interface_energy_J_per_m2": -0.6, "k_mesh": [6, 4, 1], "largest_force_eV_per_angstrom": 0.184, "relaxation_settled": false, "thickest_mixed_layer_angstrom": 0.0, "contact_atoms": 50, "contact_atoms_over_3.6_angstrom_from_the_semiconductors": 50, "structure_from_the_learned_potential": {"lattice_angstrom": [[-5.035, 0.0, 0.0], [-2.518, -7.121, 0.0], [-0.362, 1.66, 34.881]], "species": ["B", "B", "B", "B", "B", "B", "B", "B", "B", "B", "Re", "Re", "Re", "Re", "Re", "F", "F", "F", "F", "F", "F", "F", "F", "C", "C", "C", "C", "C", "C", "C", "C", "C", "C", "C", "C", "C", "C", "C", "C", "C", "C", "C", "C", "C", "C", "C", "C", "C", "C", "C", "C", "C", "C", "C", "C", "C", "C", "C", "C", "C", "C", "C", "C", "C", "C", "C", "C", "C", "C", "C", "C", "C", "C", "C", "C", "C", "C", "C", "C", "C", "C", "C", "C", "C", "C", "C", "C", "C", "C", "C", "C", "C", "C", "C", "C", "C", "C", "C", "C", "C", "C", "C", "C", "C", "C", "C", "C", "C", "C", "C", "C", "C", "C", "C", "C", "C", "C", "C", "C", "C", "C", "C", "C", "C", "C", "C", "C", "C", "C", "C", "C", "C", "C", "C", "C", "F", "F", "F", "F", "F", "F", "F", "F", "Re", "Re", "Re", "Re", "Re", "B", "B", "B", "B", "B", "B", "B", "B", "B", "B", "Re", "Re", "Re", "Re", "Re", "B", "B", "B", "B", "B", "B", "B", "B", "B", "B", "Re", "Re", "Re", "Re", "Re"], "cartesian_positions_angstrom": [[-5.067, -4.829, -14.073], [-2.551, -0.558, -14.068], [-5.066, -1.981, -14.07], [-2.551, -3.404, -14.065], [-2.55, -6.254, -14.068], [-5.916, -6.252, -13.35], [-5.92, -3.404, -13.352], [-0.883, -0.56, -13.35], [-3.395, -4.833, -13.347], [-3.392, -1.982, -13.341], [-5.065, -4.821, -11.954], [-5.068, -1.986, -11.95], [-2.545, -0.541, -11.939], [-2.548, -6.27, -11.944], [-2.544, -3.418, -11.934], [-2.53, -0.378, -9.472], [-2.52, -3.933, -9.473], [-5.027, -0.365, -9.465], [-5.029, -3.937, -9.449], [-6.294, -5.636, -9.303], [-1.258, -2.071, -9.304], [-3.786, -2.081, -9.307], [-3.773, -5.646, -9.314], [-5.038, -7.078, -8.133], [-5.036, -3.52, -8.124], [-2.517, -7.082, -8.132], [-2.518, -3.515, -8.138], [-3.777, -6.254, -8.104], [-6.298, -6.248, -8.089], [-3.778, -2.694, -8.093], [-1.26, -2.69, -8.092], [-2.516, -4.47, -6.944], [-2.521, -0.909, -6.926], [-5.034, -4.467, -6.93], [-5.042, -0.909, -6.929], [-3.778, -5.339, -6.91], [-6.287, -5.328, -6.901], [-1.264, -1.772, -6.906], [-3.778, -1.771, -6.902], [-2.516, -7.121, -5.656], [-5.039, -3.56, -5.669], [-5.033, -7.115, -5.66], [-2.515, -3.559, -5.67], [-3.774, -6.227, -5.656], [-6.297, -6.226, -5.652], [-3.777, -2.674, -5.652], [-1.261, -2.665, -5.656], [-5.038, -0.892, -4.403], [-2.518, -0.888, -4.401], [-3.775, -5.338, -4.406], [-5.038, -4.454, -4.408], [-2.517, -4.449, -4.413], [-1.262, -1.784, -4.401], [-3.777, -1.779, -4.404], [-6.298, -5.34, -4.397], [-5.036, -3.561, -3.147], [-6.294, -6.231, -3.147], [-2.518, -3.561, -3.147], [-3.777, -6.231, -3.147], [-2.518, 0.0, -3.147], [-3.777, -2.67, -3.147], [0.0, 0.0, -3.147], [-1.259, -2.67, -3.147], [-3.777, -1.78, -1.888], [-5.036, -4.451, -1.888], [-1.259, -1.78, -1.888], [-2.518, -4.451, -1.888], [-3.777, -5.341, -1.888], [-2.518, -0.89, -1.888], [-6.294, -5.341, -1.888], [-5.036, -0.89, -1.888], [-2.518, 0.0, -0.629], [-3.777, -2.67, -0.629], [0.0, 0.0, -0.629], [-1.259, -2.67, -0.629], [-2.518, -3.561, -0.629], [-3.777, -6.231, -0.629], [-5.036, -3.561, -0.629], [-6.294, -6.231, -0.629], [-3.777, -5.341, 0.629], [-2.518, -0.89, 0.629], [-6.294, -5.341, 0.629], [-5.036, -0.89, 0.629], [-1.259, -1.78, 0.629], [-2.518, -4.451, 0.629], [-3.777, -1.78, 0.629], [-5.036, -4.451, 0.629], [-2.518, -3.561, 1.888], [-3.777, -6.231, 1.888], [-5.036, -3.561, 1.888], [-6.294, -6.231, 1.888], [0.0, 0.0, 1.888], [-1.259, -2.67, 1.888], [-2.518, 0.0, 1.888], [-3.777, -2.67, 1.888], [-1.259, -1.78, 3.147], [-2.518, -4.451, 3.147], [-3.777, -1.78, 3.147], [-5.036, -4.451, 3.147], [-6.294, -5.341, 3.147], [-5.036, -0.89, 3.147], [-3.777, -5.341, 3.147], [-2.518, -0.89, 3.147], [-5.033, -7.124, 4.401], [-2.517, -3.558, 4.398], [-2.522, -7.128, 4.407], [-5.033, -3.558, 4.402], [-1.255, -2.675, 4.406], [-6.296, -6.241, 4.403], [-3.774, -6.234, 4.403], [-3.775, -2.671, 4.407], [-5.04, -0.888, 5.661], [-2.522, -0.886, 5.656], [-5.03, -4.457, 5.647], [-2.509, -4.45, 5.653], [-3.781, -1.778, 5.658], [-3.77, -5.341, 5.662], [-6.29, -5.345, 5.657], [-1.265, -1.782, 5.672], [-2.512, -7.113, 6.915], [-5.038, -3.558, 6.904], [-2.524, -3.558, 6.906], [-5.033, -7.113, 6.903], [-3.782, -2.688, 6.928], [-3.771, -6.25, 6.932], [-1.261, -2.692, 6.944], [-6.288, -6.245, 6.921], [-5.034, -0.918, 8.095], [-5.033, -4.477, 8.095], [-2.523, -0.914, 8.09], [-2.517, -4.476, 8.092], [-3.78, -1.744, 8.127], [-3.778, -5.297, 8.137], [-6.294, -5.296, 8.125], [-1.261, -1.735, 8.144], [-5.03, -0.295, 9.299], [-5.042, -3.849, 9.292], [-2.526, -0.293, 9.305], [-2.507, -3.858, 9.301], [-3.777, -2.152, 9.458], [-6.295, -5.704, 9.466], [-3.78, -5.711, 9.486], [-1.257, -2.138, 9.496], [-1.244, -1.749, 11.907], [-6.276, -4.607, 11.913], [-3.756, -0.324, 11.917], [-3.762, -5.996, 11.913], [-3.758, -3.158, 11.923], [-0.394, -0.318, 13.315], [-5.428, -3.17, 13.318], [-5.424, -6.019, 13.322], [-2.904, -1.742, 13.324], [-2.906, -4.588, 13.323], [-6.275, -4.592, 14.037], [-1.239, -1.742, 14.038], [-3.758, -0.319, 14.039], [-3.757, -3.167, 14.042], [-3.756, -6.017, 14.042], [-0.396, -0.32, 15.55], [-5.432, -6.017, 15.55], [-2.914, -4.592, 15.551], [-5.432, -3.168, 15.55], [-2.914, -1.744, 15.55], [-3.76, -0.32, 17.069], [-3.76, -6.017, 17.069], [-6.278, -4.593, 17.069], [-3.76, -3.169, 17.069], [-1.242, -1.744, 17.068], [-0.393, -0.321, 17.783], [-5.428, -6.018, 17.782], [-2.911, -4.594, 17.783], [-5.428, -3.169, 17.782], [-2.911, -1.745, 17.783], [-3.755, -0.321, 19.306], [-3.755, -6.018, 19.305], [-6.273, -4.594, 19.304], [-3.754, -3.169, 19.306], [-1.238, -1.744, 19.305]]}, "structure_relaxed_in_r2scan": {"lattice_angstrom": [[-5.035, 0.0, 0.0], [-2.518, -7.121, 0.0], [-0.362, 1.67, 36.681]], "species": ["B", "B", "B", "B", "B", "B", "B", "B", "B", "B", "Re", "Re", "Re", "Re", "Re", "F", "F", "F", "F", "F", "F", "F", "F", "C", "C", "C", "C", "C", "C", "C", "C", "C", "C", "C", "C", "C", "C", "C", "C", "C", "C", "C", "C", "C", "C", "C", "C", "C", "C", "C", "C", "C", "C", "C", "C", "C", "C", "C", "C", "C", "C", "C", "C", "C", "C", "C", "C", "C", "C", "C", "C", "C", "C", "C", "C", "C", "C", "C", "C", "C", "C", "C", "C", "C", "C", "C", "C", "C", "C", "C", "C", "C", "C", "C", "C", "C", "C", "C", "C", "C", "C", "C", "C", "C", "C", "C", "C", "C", "C", "C", "C", "C", "C", "C", "C", "C", "C", "C", "C", "C", "C", "C", "C", "C", "C", "C", "C", "C", "C", "C", "C", "C", "C", "C", "C", "F", "F", "F", "F", "F", "F", "F", "F", "Re", "Re", "Re", "Re", "Re", "B", "B", "B", "B", "B", "B", "B", "B", "B", "B", "Re", "Re", "Re", "Re", "Re", "B", "B", "B", "B", "B", "B", "B", "B", "B", "B", "Re", "Re", "Re", "Re", "Re"], "cartesian_positions_angstrom": [[-5.066, -4.844, -15.078], [-2.549, -0.571, -15.079], [-5.066, -1.995, -15.078], [-2.549, -3.419, -15.078], [-2.548, -6.268, -15.078], [-5.923, -6.266, -14.354], [-5.923, -3.417, -14.354], [-0.887, -0.568, -14.354], [-3.404, -4.841, -14.354], [-3.405, -1.993, -14.355], [-5.053, -4.844, -12.948], [-5.052, -1.994, -12.948], [-2.535, -0.572, -12.948], [-2.535, -6.265, -12.947], [-2.535, -3.416, -12.947], [-2.517, -0.512, -9.344], [-2.516, -4.064, -9.347], [-5.033, -0.51, -9.345], [-5.03, -4.065, -9.35], [-6.295, -5.774, -9.38], [-1.258, -2.222, -9.385], [-3.782, -2.22, -9.385], [-3.783, -5.774, -9.38], [-5.038, -7.096, -8.115], [-5.035, -3.536, -8.119], [-2.519, -7.098, -8.116], [-2.517, -3.534, -8.116], [-3.778, -6.262, -8.127], [-6.296, -6.261, -8.127], [-3.777, -2.702, -8.129], [-1.258, -2.702, -8.129], [-2.518, -4.462, -6.92], [-2.519, -0.906, -6.92], [-5.036, -4.462, -6.922], [-5.036, -0.904, -6.92], [-3.777, -5.326, -6.927], [-6.295, -5.326, -6.927], [-1.26, -1.768, -6.927], [-3.778, -1.768, -6.927], [-2.518, -7.12, -5.667], [-5.036, -3.561, -5.665], [-5.036, -7.121, -5.667], [-2.518, -3.559, -5.664], [-3.777, -6.232, -5.668], [-6.295, -6.232, -5.668], [-3.777, -2.671, -5.667], [-1.259, -2.671, -5.668], [-5.036, -0.887, -4.408], [-2.518, -0.889, -4.407], [-3.778, -5.342, -4.408], [-5.036, -4.449, -4.406], [-2.518, -4.451, -4.406], [-1.258, -1.781, -4.407], [-3.777, -1.78, -4.407], [-6.294, -5.342, -4.408], [-5.036, -3.561, -3.147], [-6.294, -6.231, -3.147], [-2.518, -3.561, -3.147], [-3.777, -6.231, -3.147], [-2.518, 0.0, -3.147], [-3.777, -2.67, -3.147], [0.0, 0.0, -3.147], [-1.259, -2.67, -3.147], [-3.777, -1.78, -1.888], [-5.036, -4.451, -1.888], [-1.259, -1.78, -1.888], [-2.518, -4.451, -1.888], [-3.777, -5.341, -1.888], [-2.518, -0.89, -1.888], [-6.294, -5.341, -1.888], [-5.036, -0.89, -1.888], [-2.518, 0.0, -0.629], [-3.777, -2.67, -0.629], [0.0, 0.0, -0.629], [-1.259, -2.67, -0.629], [-2.518, -3.561, -0.629], [-3.777, -6.231, -0.629], [-5.036, -3.561, -0.629], [-6.294, -6.231, -0.629], [-3.777, -5.341, 0.629], [-2.518, -0.89, 0.629], [-6.294, -5.341, 0.629], [-5.036, -0.89, 0.629], [-1.259, -1.78, 0.629], [-2.518, -4.451, 0.629], [-3.777, -1.78, 0.629], [-5.036, -4.451, 0.629], [-2.518, -3.561, 1.888], [-3.777, -6.231, 1.888], [-5.036, -3.561, 1.888], [-6.294, -6.231, 1.888], [0.0, 0.0, 1.888], [-1.259, -2.67, 1.888], [-2.518, 0.0, 1.888], [-3.777, -2.67, 1.888], [-1.259, -1.78, 3.147], [-2.518, -4.451, 3.147], [-3.777, -1.78, 3.147], [-5.036, -4.451, 3.147], [-6.294, -5.341, 3.147], [-5.036, -0.89, 3.147], [-3.777, -5.341, 3.147], [-2.518, -0.89, 3.147], [-5.036, -7.122, 4.406], [-2.517, -3.562, 4.407], [-2.518, -7.122, 4.406], [-5.035, -3.562, 4.406], [-1.258, -2.669, 4.408], [-6.295, -6.229, 4.408], [-3.777, -6.23, 4.407], [-3.776, -2.669, 4.408], [-5.036, -0.89, 5.666], [-2.518, -0.89, 5.665], [-5.036, -4.451, 5.666], [-2.519, -4.451, 5.666], [-3.776, -1.78, 5.667], [-3.777, -5.341, 5.668], [-6.295, -5.34, 5.668], [-1.26, -1.779, 5.668], [-2.517, -7.11, 6.923], [-5.037, -3.547, 6.922], [-2.519, -3.548, 6.922], [-5.035, -7.11, 6.923], [-3.778, -2.683, 6.926], [-3.776, -6.246, 6.927], [-1.26, -2.683, 6.928], [-6.293, -6.245, 6.925], [-5.035, -0.917, 8.12], [-5.036, -4.476, 8.119], [-2.519, -0.918, 8.12], [-2.519, -4.477, 8.119], [-3.777, -1.753, 8.127], [-3.778, -5.312, 8.127], [-6.295, -5.311, 8.123], [-1.259, -1.751, 8.129], [-5.034, -0.396, 9.357], [-5.03, -3.95, 9.355], [-2.516, -0.396, 9.358], [-2.516, -3.956, 9.357], [-3.78, -2.248, 9.377], [-6.3, -5.799, 9.376], [-3.78, -5.805, 9.38], [-1.262, -2.237, 9.384], [-1.256, -1.746, 12.69], [-6.293, -4.593, 12.692], [-3.775, -0.321, 12.693], [-3.774, -6.017, 12.691], [-3.775, -3.169, 12.693], [-0.388, -0.321, 14.098], [-5.424, -3.17, 14.099], [-5.423, -6.019, 14.098], [-2.905, -1.746, 14.098], [-2.905, -4.594, 14.099], [-6.279, -4.592, 14.823], [-1.244, -1.744, 14.822], [-3.762, -0.319, 14.823], [-3.762, -3.168, 14.823], [-3.762, -6.016, 14.822], [-0.397, -0.322, 16.339], [-5.431, -6.019, 16.339], [-2.914, -4.595, 16.339], [-5.432, -3.171, 16.339], [-2.914, -1.746, 16.339], [-3.762, -0.321, 17.851], [-3.762, -6.018, 17.852], [-6.28, -4.593, 17.852], [-3.762, -3.169, 17.852], [-1.244, -1.745, 17.852], [-0.392, -0.323, 18.574], [-5.428, -6.02, 18.574], [-2.91, -4.596, 18.574], [-5.428, -3.172, 18.574], [-2.91, -1.748, 18.574], [-3.758, -0.322, 20.086], [-3.758, -6.019, 20.086], [-6.276, -4.594, 20.087], [-3.758, -3.17, 20.087], [-1.241, -1.746, 20.087]]}}], "notes_on_the_results": {"notes": ["the relaxation of cell 1 stopped before it had settled, so those values aren't a fully relaxed interface's", "the search could add or remove atoms at the chemical potentials given, as if from a reservoir, and the interface energy includes what that gained; had the two crystals been their only source, with pure elements left over, the same cells would give 0.17 J/m², or less if those elements reacted in turn"]}, "run_times": ["structure search with the learned potential PET-MAD (178 atoms): 856 s on 16 vCPUs (Intel Xeon).", "r²SCAN relaxation in our DFT code (178 atoms): 584 s on 16 vCPUs (Intel Xeon).", "r²SCAN single point in our DFT code (178 atoms): 711 s on 16 vCPUs (Intel Xeon)."]}